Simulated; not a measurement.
{"formula": "Sb2Te3", "space_group": "R-3m", "property": "relaxed structure and ground state", "method": {"name": "rVV10", "program": "VASP 6.6.1", "in_general": "The crystal is relaxed with density functional theory in VASP, a plane-wave PAW code, using rVV10, a nonlocal van der Waals functional, with spin. DFT starts from a learned potential's guess (PET-MAD or PET-OMat) where that lies near the starting structure, and from the starting structure too where the guess goes far. A few collinear magnetic orders are tried wherever a moment survives, and the relaxation keeps the starting symmetry unless such an order lowers it. All this is at 0 K, for perfectly ordered crystals, without zero-point energy, spin–orbit coupling or a Hubbard U. VASP gives the energies, forces and stresses, and our own optimiser moves the atoms and the cell, with the stress corrected for the finite cutoff."}, "values": {"volume_Å3_per_atom": 34.36, "density_g_per_cm3": 6.05, "formation_energy_eV_per_atom": -0.114, "band_gap_eV": 0.0, "magnetic_order": "none"}, "structure": {"cell": {"a": 4.395, "c": 30.809}, "sites": [["Sb", "6c", 0, 0, 0.3989], ["Te", "3a", 0, 0, 0], ["Te", "6c", 0, 0, 0.2119]], "relaxed_in": "rVV10", "starting_structure": "a measured one from the Crystallography Open Database", "before_relaxation": {"space_group": "R-3m", "cell": {"a": 4.264, "c": 30.458}, "sites": [["Sb", "6c", 0, 0, 0.3988], ["Te", "3a", 0, 0, 0], ["Te", "6c", 0, 0, 0.2128]]}}, "measured": ["Measured at 302 K: a = 4.264 Å and c = 30.458 Å (Anderson and Krause, Acta Crystallographica B, 1974; COD 9007590). The relaxed volume is 7.5% larger. In the measured cell, the relaxed fractional coordinates put every atom within 0.03 Å of its measured place."], "notes_on_the_results": {"notes": ["Relaxed Sb₂Te₃: space group R-3m, 5 atoms in the primitive cell, 34.36 Å³ per atom, 6.05 g/cm³", "Neighbours: Sb has 6 Te (3 at 3.07 and 3 at 3.24 Å) [SbTe₆ octahedron, angles 85 to 92°]. Te1 has 6 Sb at 3.24 Å. Te2 has 3 Sb at 3.07 Å.", "The strongest bonds, judged by their lengths, form layers, and the shortest contact between those is Te–Te at 3.77 Å.", "DFT ends in this structure both from the starting structure and from a learned potential's guess.", "Formation energy: −0.114 eV per atom, from rhombohedral Sb (space group R-3m) and trigonal Te (space group P3_121).", "Magnetism: no moments survive from a start with parallel spins.", "Band gap (rVV10): none, or under 0.05 eV, as the valence and conduction bands touch or nearly do. The density of states at the Fermi level, averaged over about 0.1 eV, is under 0.02 per eV per atom."]}, "run_times": {"this_calculation": ["VASP, rVV10 single point, 2 runs (5 atoms, 49 k-points, spin-polarised, light settings): 23 to 24 s each on 16 vCPUs (AMD EPYC).", "The learned potential PET-OMat, finite-difference Hessian to precondition DFT's relaxation, 6 runs (5 atoms): 6 to 10 s each on 4 vCPUs (AMD EPYC), summing to 44 s.", "VASP, rVV10 relaxation, 6 runs (5 atoms): from 73 s (121 k-points, 4 steps) to 2.9 min (338 k-points, 5 steps) on 16 vCPUs, summing to 13 min.", "VASP, rVV10 single point with band energies (5 atoms, 338 k-points, bands at 372 k-points): 2.1 min on 16 vCPUs (AMD EPYC).", "Together these used 4.3 vCPU-hours."]}}